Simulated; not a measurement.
{"formula": "KLuW2O8", "space_group": "C2/c", "property": "relaxed structure and ground state", "method": {"name": "HSEsol", "program": "dft", "in_general": "The crystal is relaxed with density functional theory in a plane-wave PAW code, using HSEsol, a hybrid of PBEsol with a quarter of exact exchange at short range, with spin. DFT starts from a learned potential's guess (PET-MAD or PET-OMat) where that lies near the starting structure, and from the starting structure too where the guess goes far. A few collinear magnetic orders are tried wherever a moment survives, and the relaxation keeps the starting symmetry unless such an order lowers it. All this is at 0 K, for perfectly ordered crystals, without zero-point energy, spin–orbit coupling, a Hubbard U or long-range dispersion forces. Here r²SCAN relaxes each crystal first and searches its magnetic orders. HSEsol then relaxes it again on a coarser k-mesh, and its energy is corrected to the usual mesh by the change that r²SCAN shows between the two. In HSE06, where we tested it, that leaves an error of about 2 meV per atom in an insulator, and up to 20 in a metal. Where both functionals give a crystal no moments and a gap of over 0.15 eV, and r²SCAN shows that the coarser mesh displaces its structure, that is corrected in the same way.", "caveats": ["HSEsol keeps HSE06's screening length, which HSE06's authors chose partly by its agreement with 13 solids' measured band gaps, and this crystal may have been among them."]}, "structure": {"cell": {"a": 10.556, "b": 10.212, "c": 7.398, "beta": 130.85}, "sites": [["K", "4e", 0, 0.2035, 0.25], ["Lu", "4e", 0, 0.7728, 0.25], ["W", "8f", 0.1979, 0.5002, 0.2341], ["O", "8f", 0.0212, 0.3906, 0.9675], ["O", "8f", 0.1268, 0.086, 0.6884], ["O", "8f", 0.1918, 0.4263, 0.4464], ["O", "8f", 0.2196, 0.1572, 0.1214]], "relaxed_in": "HSEsol", "starting_structure": "a measured one from the Crystallography Open Database", "before_relaxation": {"space_group": "C2/c", "cell": {"a": 10.591, "b": 10.245, "c": 7.5, "beta": 130.73}, "sites": [["K", "4e", 0, 0.201, 0.25], ["Lu", "4e", 0, 0.7718, 0.25], ["W", "8f", 0.1971, 0.4999, 0.2356], ["O", "8f", 0.0233, 0.3894, 0.9686], ["O", "8f", 0.1266, 0.083, 0.6891], ["O", "8f", 0.1901, 0.4232, 0.4421], ["O", "8f", 0.2212, 0.1588, 0.1218]]}}, "values": {"volume_Å3_per_atom": 12.57, "density_g_per_cm3": 7.81, "formation_energy_eV_per_atom": -2.626, "band_gap_eV": 5.06, "least_direct_gap_eV": 5.09, "magnetic_order": "none"}, "measured": ["Measured at an unlisted temperature: a = 10.591 Å, b = 10.245 Å, c = 7.500 Å and β = 130.73° (Wang et al., Crystal Growth & Design, 2005; COD 4505086). The relaxed volume is 2.2% smaller. In the measured cell, the relaxed fractional coordinates put every atom within 0.04 Å of its measured place."], "notes_on_the_results": {"notes": ["Relaxed KLuW₂O₈: space group C2/c, 24 atoms in the primitive cell, 12.57 Å³ per atom, 7.81 g/cm³", "Neighbours: K has 12 O at 2.75 to 3.40 Å [2 more O at 3.80 Å]. Lu has 8 O (6 at 2.21 to 2.26 and 2 at 2.72 Å). W has 6 O at 1.77 to 2.22 Å [WO₆ octahedron, uneven bonds, angles 73 to 105°]. O1 has 2 W at 1.95 and 2.08 Å, 1 Lu at 2.23 Å and 1 K at 2.95 Å. O2 has 1 W at 1.77 Å, 1 Lu at 2.21 Å and 2 K at 2.84 and 3.40 Å. O3 has 2 W at 1.78 and 2.22 Å (135° apart) and 2 K at 2.75 and 2.80 Å. O4 has 1 W at 1.80 Å, 2 Lu at 2.26 and 2.72 Å and 1 K at 3.06 Å. The shortest W–W distance is 3.24 Å, Lu–W 3.53 Å, K–W 3.62 Å and K–Lu 3.71 Å.", "Formation energy: −2.626 eV per atom, from bcc K (space group Im-3m), hcp Lu (space group P6_3/mmc, ferromagnetic in the lowest state that our search found in HSEsol, unlike the real metal), bcc W (space group Im-3m) and O₂ molecules.", "Magnetism: no moments.", "r²SCAN had relaxed the crystal to 12.85 Å³ per atom.", "Band gap (HSEsol): 5.06 eV, indirect, from a point near k = (0.29, 0.32, −0.18) to a point near k = (0, 0.44, 0). At their nearest, the two edges' k-points lie 0.20 Å⁻¹ apart. The least direct gap is 5.09 eV, at a point near k = (0, 0.44, 0). On this structure r²SCAN's gap is 4.02 eV, and its least direct gap is 4.05 eV. Here k is in the reciprocal axes of the conventional cell."]}, "run_times": {"this_calculation": ["r²SCAN single point, 2 runs (24 atoms): 6 s (12 k-points) and 13 s (3×3×3 k-mesh, spin-polarised) on 4 vCPUs (AMD EPYC).", "r²SCAN single point, 2 runs (24 atoms, 5×5×5 k-mesh): 8 to 14 s each on 16 vCPUs.", "r²SCAN relaxation (24 atoms, 3×3×3 k-mesh, 7 steps): 9 s on 16 vCPUs (AMD EPYC).", "HSEsol relaxation (24 atoms, 12 k-points, 8 steps): 6.6 min on 16 vCPUs (Intel Xeon).", "r²SCAN single point with band energies, 2 runs (24 atoms, 3×3×3 k-mesh): 9 s (bands at 35 k-points) and 24 s (bands at 77 k-points) on 16 vCPUs (Intel Xeon).", "r²SCAN single point with band energies (24 atoms, 3×3×3 k-mesh, bands at 15 k-points): 10 s on 4 vCPUs (AMD EPYC).", "HSEsol single point with band energies (24 atoms, 3×3×3 k-mesh, bands at 3 k-points): 2.5 min on 16 vCPUs (Intel Xeon).", "Together these used 2.7 vCPU-hours."]}}